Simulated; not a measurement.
{"material": "amorphous SiO₂/largely crystalline HfO₂ with an oxide layer of 75% Yb and 25% In", "family": "dipole layers between amorphous silica and largely crystalline hafnia", "design": {"dopant": "Yb", "codopant": "In", "share": 25}, "added_cations_1e14_per_cm2": {"In": 1.81, "Yb": 5.44}, "method": "Learned potentials made this structure. NEP89 quenched the two films, and PET-MAD relaxed them, and then, with every mass set to 25 u, melted the middle of the stack at 5000 K, held it at 3200 K for 4.5 ps, cooled it to 1400 K in 9 ps and then to 100 K, and relaxed it. r²SCAN in VASP at 420 eV (PAW, Γ point, dipole correction) then relaxed it for up to 12 steps, towards 0.12 eV/Å. Atoms tagged 0 stayed where the potentials put them, and those tagged 2 moved as one body. A threshold shift is the vacuum step of a blank, which is the same stack with a layer of HfO₂, less this stack's. The learned potential is poor for open 4f shells, so it melted Lu in place of Yb, and only the DFT relaxation tells the two apart. There Yb is trivalent, with its 4f electrons held in the core, so their levels are left out of the gap. Our DFT code has no PAW file of Eu, Gd or Yb with 4f in the core, so VASP calculated these cells. The undoped ones are our DFT code's.", "check_against_measurements": "This method missed its check: for six elements, differences between mean shifts were 0.32 V off, where 0.25 was allowed and predicting no change gives 0.44. That supports a large change's direction, and not its size. The other quantities are unchecked. No measured shift was compared for In. No measured shift was compared for Yb.", "limits": "There is no silicon channel, gate metal or fixed charge, and the layer was put at the interface by hand. The potentials have no explicit long-range electrostatics. PET-MAD's energies favour large dipoles more than r²SCAN's do, so it probably exaggerates differences between layers. The slab's free faces can set its gap. The melt's height is fixed by an assumed volume for each oxide, which the added thickness mostly repeats.", "note": "This is one small glass. Its step scatters from glass to glass by 0.6 to 1.2 V, depending on the layer, so only the mean of many is a prediction. A state's shares are of its weight inside VASP's PAW spheres, and another division would give other shares.", "zero_of_the_shifts": "The blank only adds HfO₂ to HfO₂, which should shift nothing, yet its vacuum step lies 0.26 ± 0.05 V from that of the stack with no layer, for an unknown cause. So the zero of these shifts is unsure by about that much, and those from the blank were mostly more negative than the measured ones. This layer's mean shift is negative from the blank and positive from the stack with no layer, so the calculation doesn't show which way it moves a threshold.", "threshold_shift_of_all_cells_V": {"mean": -0.165, "standard_error": 0.072, "cells": 125, "mean_from_the_stack_with_no_layer": 0.103}, "r2SCAN": {"vacuum_step_hafnia_less_silica_eV": -1.484, "slab_gap_eV": 3.737, "highest_filled_state_shares": {"O": 0.95, "Si": 0.0, "Hf": 0.0, "Yb": 0.05, "In": 0.0}, "lowest_empty_state_shares": {"O": 0.37, "Si": 0.01, "Hf": 0.2, "Yb": 0.06, "In": 0.37}, "threshold_shift_V": 0.195, "largest_force_left_eV_per_angstrom": 0.167, "dopants": {"In": {"effective_coordination_number": 4.91, "oxygen_bond_angstrom": 2.11, "share_of_its_oxygens_on_Si": 0.3, "share_of_its_oxygens_on_Hf": 0.7}, "Yb": {"effective_coordination_number": 4.97, "oxygen_bond_angstrom": 2.201, "share_of_its_oxygens_on_Si": 0.57, "share_of_its_oxygens_on_Hf": 0.52}}, "Si_O_Si_bridges": 40, "oxygens_on_one_Si": 16, "O_O_bonds": 0}, "structure_from_the_learned_potentials": {"cell_angstrom": [10.5, 10.5, 29.0], "elements": "O O O Si O Si Si Si Si O O O Si O O Si O O Si O Si O O Si O Si O Si O Si O O O O O Si O O Si O Si O O O O O O Si O O O O O O O Si O Si Si Si Si O Si O O O O O Si O O O O Hf O Hf Hf O O O O O O O O O Hf Hf O O O Hf O Hf O O O O Hf O Hf O O O Hf O Hf Hf O O O O Hf Hf Hf O Hf Hf O Hf O O O Hf Hf Hf O O O Hf O Hf O O O O O O O O Hf O O O O Yb O O O O O Yb Yb In O O Yb O In Yb O O O Yb", "tags": "10100111100101111100001100001000111111010101001000010001111010110101010022122122122221112121112222212211211121221221111211112212122111212111122211111111111111111111", "positions_angstrom": [[2.838, 5.444, 10.267], [8.64, 5.703, 7.518], [2.3, 9.8, 9.162], [5.654, 4.928, 6.708], [6.681, 10.021, 8.818], [5.96, 0.949, 9.106], [1.536, 5.108, 14.184], [2.619, 6.481, 11.547], [1.674, 4.857, 9.257], [6.353, 4.644, 8.155], [8.553, 8.902, 7.4], [7.511, 9.881, 15.395], [1.719, 0.686, 8.499], [7.527, 1.293, 12.61], [6.101, 6.131, 10.813], [8.005, 8.339, 15.692], [4.505, 0.862, 9.855], [1.794, 5.526, 12.619], [2.967, 1.622, 5.93], [2.766, 3.223, 5.619], [8.082, 9.222, 8.897], [2.188, 3.916, 7.988], [7.357, 7.83, 9.45], [1.224, 2.518, 10.89], [8.873, 7.211, 5.371], [7.969, 4.474, 8.365], [9.904, 9.843, 5.359], [2.728, 4.519, 6.573], [8.477, 5.919, 12.056], [0.227, 0.651, 5.9], [0.451, 7.987, 6.74], [4.494, 1.259, 5.437], [6.819, 3.842, 11.884], [9.224, 9.7, 9.935], [8.255, 4.575, 9.907], [2.982, 8.314, 9.346], [1.047, 1.34, 9.782], [6.162, 8.726, 11.658], [8.563, 2.838, 5.977], [2.795, 2.483, 11.244], [8.208, 5.837, 5.947], [6.836, 1.863, 10.128], [2.876, 1.287, 7.524], [5.101, 1.926, 12.19], [8.455, 3.114, 7.591], [5.592, 3.574, 5.843], [3.661, 7.255, 12.52], [9.53, 8.482, 6.186], [0.432, 0.506, 7.516], [6.58, 5.996, 5.9], [1.726, 0.815, 5.238], [2.035, 7.756, 10.61], [4.114, 5.325, 6.834], [0.811, 6.047, 8.527], [7.326, 1.817, 5.562], [6.033, 7.726, 10.408], [3.28, 10.498, 12.019], [3.917, 1.288, 11.32], [5.704, 6.446, 16.448], [1.43, 6.865, 7.275], [6.607, 2.267, 11.703], [1.761, 5.754, 6.124], [7.394, 5.189, 11.162], [0.773, 3.91, 10.224], [8.563, 4.352, 5.291], [5.935, 5.104, 15.512], [5.712, 1.647, 7.675], [4.545, 8.081, 9.705], [5.797, 2.002, 6.104], [4.384, 7.283, 16.039], [2.737, 7.598, 7.905], [9.898, 2.016, 5.596], [8.144, 3.11, 21.949], [9.618, 10.109, 23.333], [2.668, 4.475, 15.154], [9.62, 3.109, 23.333], [1.781, 8.359, 22.23], [1.342, 8.352, 20.163], [0.414, 4.857, 23.701], [2.894, 6.609, 21.946], [6.913, 7.552, 16.62], [5.615, 6.611, 21.752], [8.473, 1.36, 23.762], [3.222, 4.859, 23.76], [8.142, 6.612, 21.95], [6.966, 1.385, 20.059], [3.178, 1.188, 18.124], [2.171, 6.721, 19.508], [0.413, 8.36, 23.704], [1.362, 9.092, 12.996], [5.614, 10.109, 21.752], [5.852, 10.199, 19.422], [4.461, 1.155, 19.67], [0.655, 10.17, 19.606], [0.367, 3.108, 21.745], [5.662, 1.358, 23.709], [2.896, 3.109, 21.945], [8.473, 8.361, 23.762], [4.368, 3.108, 23.336], [9.486, 10.485, 18.747], [7.031, 1.36, 22.237], [3.22, 1.36, 23.759], [9.428, 2.84, 19.447], [2.471, 9.131, 15.323], [7.032, 4.86, 22.236], [9.453, 10.131, 13.141], [5.625, 3.092, 19.535], [3.154, 8.472, 17.063], [0.365, 10.108, 21.746], [3.838, 1.468, 16.267], [0.365, 6.61, 21.747], [8.474, 4.862, 23.761], [7.514, 3.774, 16.007], [7.029, 8.36, 22.239], [1.783, 4.857, 22.23], [1.615, 1.415, 20.032], [0.417, 2.921, 16.118], [3.38, 9.049, 13.384], [6.537, 4.781, 20.16], [4.365, 10.108, 23.336], [1.617, 7.153, 17.656], [3.873, 7.52, 19.079], [1.832, 4.844, 20.088], [8.326, 1.59, 18.405], [1.782, 1.359, 22.23], [9.618, 6.61, 23.333], [6.859, 3.081, 17.957], [5.662, 4.858, 23.706], [4.546, 9.89, 17.647], [4.365, 6.608, 23.336], [5.617, 3.108, 21.752], [5.663, 0.4, 15.951], [8.677, 5.424, 16.155], [8.301, 3.638, 14.215], [3.22, 8.359, 23.758], [0.255, 1.85, 11.979], [0.413, 1.36, 23.701], [1.978, 9.981, 18.085], [0.455, 4.478, 17.615], [9.051, 2.446, 16.638], [0.768, 3.265, 19.36], [2.893, 10.109, 21.946], [8.142, 10.11, 21.949], [5.661, 8.359, 23.711], [6.111, 2.295, 15.502], [9.068, 5.699, 13.963], [1.436, 2.19, 17.664], [5.468, 5.681, 17.84], [5.093, 9.89, 14.289], [0.363, 3.931, 14.253], [0.648, 6.376, 14.768], [7.261, 9.606, 13.139], [0.232, 10.055, 11.396], [5.799, 6.643, 19.603], [6.681, 8.452, 20.009], [4.0, 3.246, 18.298], [0.348, 9.569, 14.778], [8.042, 7.682, 14.207], [10.411, 6.347, 16.772], [4.334, 3.593, 16.175], [9.557, 8.31, 16.26], [6.816, 0.292, 17.748], [0.324, 1.2, 15.069], [9.371, 1.887, 13.532]]}, "structure_after_r2SCAN": {"cell_angstrom": [10.5, 10.5, 29.0], "elements": "O O O Si O Si Si Si Si O O O Si O O Si O O Si O Si O O Si O Si O Si O Si O O O O O Si O O Si O Si O O O O O O Si O O O O O O O Si O Si Si Si Si O Si O O O O O Si O O O O Hf O Hf Hf O O O O O O O O O Hf Hf O O O Hf O Hf O O O O Hf O Hf O O O Hf O Hf Hf O O O O Hf Hf Hf O Hf Hf O Hf O O O Hf Hf Hf O O O Hf O Hf O O O O O O O O Hf O O O O Yb O O O O O Yb Yb In O O Yb O In Yb O O O Yb", "tags": "10100111100101111100001100001000111111010101001000010001111010110101010022122122122221112121112222212211211121221221111211112212122111212111122211111111111111111111", "positions_angstrom": [[2.859, 5.474, 10.258], [8.64, 5.703, 7.518], [2.285, 9.81, 9.157], [5.654, 4.928, 6.708], [6.681, 10.021, 8.818], [5.953, 0.947, 9.098], [1.488, 5.208, 14.145], [2.645, 6.534, 11.528], [1.692, 4.874, 9.255], [6.353, 4.644, 8.155], [8.553, 8.902, 7.4], [7.442, 10.011, 15.37], [1.719, 0.686, 8.499], [7.509, 1.403, 12.614], [6.014, 6.169, 10.757], [7.955, 8.48, 15.67], [4.497, 0.84, 9.843], [1.807, 5.59, 12.594], [2.967, 1.622, 5.93], [2.766, 3.223, 5.619], [8.082, 9.222, 8.897], [2.188, 3.916, 7.988], [7.355, 7.827, 9.431], [1.226, 2.545, 10.869], [8.873, 7.211, 5.371], [7.969, 4.474, 8.365], [9.904, 9.843, 5.359], [2.728, 4.519, 6.573], [8.358, 6.032, 12.002], [0.227, 0.651, 5.9], [0.451, 7.987, 6.74], [4.494, 1.259, 5.437], [6.71, 3.904, 11.83], [9.22, 9.711, 9.938], [8.232, 4.59, 9.914], [2.98, 8.338, 9.331], [1.041, 1.354, 9.775], [6.201, 8.775, 11.627], [8.563, 2.838, 5.977], [2.804, 2.512, 11.188], [8.208, 5.837, 5.947], [6.814, 1.878, 10.121], [2.876, 1.287, 7.524], [5.072, 1.922, 12.168], [8.455, 3.114, 7.591], [5.592, 3.574, 5.843], [3.649, 7.343, 12.521], [9.53, 8.482, 6.186], [0.432, 0.506, 7.516], [6.58, 5.996, 5.9], [1.726, 0.815, 5.238], [2.036, 7.779, 10.59], [4.114, 5.325, 6.834], [0.811, 6.047, 8.527], [7.326, 1.817, 5.562], [6.022, 7.771, 10.381], [3.212, 10.528, 11.996], [3.893, 1.291, 11.289], [5.62, 6.618, 16.358], [1.43, 6.865, 7.275], [6.562, 2.321, 11.679], [1.761, 5.754, 6.124], [7.311, 5.24, 11.115], [0.772, 3.942, 10.223], [8.563, 4.352, 5.291], [5.877, 5.286, 15.424], [5.712, 1.647, 7.675], [4.546, 8.152, 9.69], [5.797, 2.002, 6.104], [4.329, 7.502, 15.944], [2.737, 7.598, 7.905], [9.898, 2.016, 5.596], [8.048, 3.412, 21.825], [9.522, 10.411, 23.209], [2.547, 4.506, 15.161], [9.524, 3.411, 23.21], [1.684, 8.661, 22.106], [1.296, 8.656, 20.063], [0.318, 5.159, 23.577], [2.798, 6.911, 21.822], [6.863, 7.678, 16.593], [5.519, 6.913, 21.628], [8.377, 1.662, 23.638], [3.125, 5.161, 23.636], [8.046, 6.914, 21.826], [6.918, 1.685, 19.948], [3.136, 1.405, 18.064], [2.104, 7.0, 19.462], [0.317, 8.662, 23.58], [1.317, 9.141, 12.994], [5.518, 10.411, 21.628], [5.817, 10.479, 19.312], [4.429, 1.404, 19.583], [0.588, 10.454, 19.495], [0.271, 3.41, 21.622], [5.566, 1.661, 23.585], [2.8, 3.411, 21.821], [8.377, 8.663, 23.638], [4.272, 3.41, 23.212], [9.431, 10.776, 18.632], [6.935, 1.662, 22.113], [3.124, 1.662, 23.635], [9.381, 3.114, 19.309], [2.417, 9.317, 15.298], [6.936, 5.162, 22.112], [9.428, 10.266, 13.129], [5.578, 3.357, 19.424], [3.12, 8.687, 17.028], [0.268, 10.41, 21.623], [3.817, 1.659, 16.223], [0.269, 6.912, 21.623], [8.378, 5.164, 23.637], [7.473, 3.944, 15.869], [6.933, 8.663, 22.115], [1.687, 5.16, 22.106], [1.556, 1.676, 19.934], [0.422, 3.082, 16.029], [3.332, 9.128, 13.399], [6.486, 5.063, 20.042], [4.268, 10.411, 23.213], [1.576, 7.372, 17.601], [3.81, 7.769, 19.0], [1.73, 5.126, 19.982], [8.277, 1.868, 18.288], [1.686, 1.662, 22.106], [9.522, 6.912, 23.209], [6.785, 3.341, 17.837], [5.566, 5.16, 23.582], [4.516, 10.087, 17.595], [4.269, 6.91, 23.212], [5.521, 3.41, 21.628], [5.612, 0.589, 15.879], [8.624, 5.59, 16.052], [8.243, 3.812, 14.091], [3.124, 8.661, 23.634], [0.275, 1.893, 11.979], [0.317, 1.662, 23.577], [1.939, 10.214, 18.008], [0.405, 4.654, 17.503], [9.014, 2.66, 16.52], [0.718, 3.525, 19.248], [2.796, 10.412, 21.822], [8.046, 10.412, 21.825], [5.565, 8.661, 23.587], [6.08, 2.457, 15.41], [9.05, 5.844, 13.876], [1.412, 2.408, 17.59], [5.309, 5.86, 17.748], [5.049, 10.022, 14.232], [0.285, 4.063, 14.164], [0.648, 6.503, 14.726], [7.217, 9.725, 13.114], [0.215, 10.105, 11.388], [5.759, 6.917, 19.455], [6.622, 8.728, 19.909], [3.93, 3.454, 18.233], [0.295, 9.71, 14.749], [8.028, 7.835, 14.177], [10.358, 6.522, 16.719], [4.317, 3.766, 16.133], [9.504, 8.473, 16.247], [6.763, 0.574, 17.653], [0.29, 1.348, 15.033], [9.354, 2.034, 13.491]]}, "run_times": ["melt and quench of 2 cells with the learned potential PET-MAD, 64 runs (164 atoms): 4,088 to 6,541 s each on 4 vCPUs (AMD EPYC).", "r²SCAN relaxation in VASP, 127 runs (164 atoms): 902 to 9,894 s each on 16 vCPUs (AMD EPYC, Intel Xeon).", "HSE06 single point in VASP, 4 runs (164 atoms): 1,234 to 2,274 s each on 16 vCPUs (AMD EPYC).", "r²SCAN relaxation in VASP, with no result as it passed its time limit: 24,004 s on 16 vCPUs (AMD EPYC)."]}